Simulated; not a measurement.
{"series": "The resistivity of foreign atoms on the Cu site 2a of CuAl", "what_changes": "the foreign element", "about": "These values are gathered from the members' own records, and the series may have further members that aren't given here. A pair of members is compared in the methods that have both. The methods disagree on it if two put it in opposite orders, each by more than any stated margin, and it's otherwise too close to tell if one is within that margin. Signs are counted likewise. A percentage is null where the mean size is within the margin. Agreement between methods doesn't show that they're right.", "quantities": [{"quantity": "the added resistivity in the dilute limit, in µΩ·cm per at.%, as a mean over directions", "methods_and_checks": ["The cold residual resistivity of a lone relaxed defect, by plane-wave PAW DFT, with no spin–orbit coupling. This method passed its lab check on elemental metals. The main method differed from the measured residual resistivities of 67 solutes and vacancies, in 12 elemental metals, by 30% on average, where our limit for passing is 35%. The 6 vacancies were off by a factor of 1.6 on average (5 too high), and the 12 solutes in cobalt by a factor of 1.6 on average (11 too low). The worst was a magnetic solute, too low by a factor of 4.9 in r²SCAN, but within a quarter in three other functionals. The main method differed from 6 less certain values, among them Ru's only two, by a factor of 2.3 on average. We found no measurement for Rh, Ir or a compound."], "members": [{"member": "H bound to a vacancy on the Cu site 2a", "r²SCAN": 5.6, "PBEsol": 5.15, "RPBE": 5.22, "LAK": 5.76}, {"member": "N bound to a vacancy on the Cu site 2a", "r²SCAN": 26.1, "PBEsol": 25.2, "RPBE": 24.5, "LAK": 26.4}, {"member": "F bound to a vacancy on the Cu site 2a", "r²SCAN": 9.72, "PBEsol": 9.17, "RPBE": 9.04, "LAK": 9.81}, {"member": "Mg", "note": "The small cell's value is 16% lower, so the large one's may not have converged. In r²SCAN it lies 0.4 eV above two separate defects, Mg on the Al site 4i (number 1) and Al on the Cu site 2a, so it's probably only metastable against parting into those.", "r²SCAN": 2.56, "PBEsol": 2.42, "RPBE": 2.26, "LAK": 2.46}, {"member": "Si", "r²SCAN": 7.09, "PBEsol": 6.87, "RPBE": 7.02, "LAK": 7.44}, {"member": "Cl bound to a vacancy on the Cu site 2a", "note": "In r²SCAN it's only metastable, since the same atoms are 0.38 eV lower as a pair: Cl at a vacancy of Al, near Al on the Cu site 2a.", "r²SCAN": 18.3, "PBEsol": 17.5, "RPBE": 16.7, "LAK": 18.4}, {"member": "Ti", "r²SCAN": 28.1, "PBEsol": 29.9, "RPBE": 26.9, "LAK": 26.7}, {"member": "Co", "note": "Its final runs have a smearing of 0.03 eV, in place of our usual 0.1, unless this note says otherwise.", "r²SCAN": 5.19, "PBEsol": 4.7, "RPBE": 4.76, "LAK": 5.47}, {"member": "Ni", "r²SCAN": 1.02, "PBEsol": 0.941, "RPBE": 0.951, "LAK": 1.06}, {"member": "Ru", "r²SCAN": 11.6, "PBEsol": 11.0, "RPBE": 10.9, "LAK": 11.7}, {"member": "W", "r²SCAN": 33.9, "PBEsol": 33.6, "RPBE": 32.1, "LAK": 32.3}], "agreement": {"margin": 0.1, "all methods": {"on_each_member's_sign": {"agree": 11, "disagree": 0}, "on_each_pair's_order": {"agree": 55, "disagree": 0}}, "PBEsol against r²SCAN": {"on_each_member's_sign": {"agree": 11, "disagree": 0}, "on_each_pair's_order": {"agree": 55, "disagree": 0}, "mean_difference": -0.248, "mean_absolute_difference_as_percent_of_the_mean_size": 4.2, "mean_absolute_difference_in_changes_between_members_as_percent_of_their_mean_size": 5.2}, "RPBE against r²SCAN": {"on_each_member's_sign": {"agree": 11, "disagree": 0}, "on_each_pair's_order": {"agree": 55, "disagree": 0}, "mean_difference": -0.803, "mean_absolute_difference_as_percent_of_the_mean_size": 5.9, "mean_absolute_difference_in_changes_between_members_as_percent_of_their_mean_size": 5.7}, "LAK against r²SCAN": {"on_each_member's_sign": {"agree": 11, "disagree": 0}, "on_each_pair's_order": {"agree": 55, "disagree": 0}, "mean_difference": -0.153, "mean_absolute_difference_as_percent_of_the_mean_size": 3.0, "mean_absolute_difference_in_changes_between_members_as_percent_of_their_mean_size": 5.0}}}]}